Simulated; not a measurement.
{"formula": "CaEu2AsBr3", "space_group": "P4/mmm", "property": "relaxed structure and formation energy", "method": {"name": "r²SCAN+rVV10", "program": "dft"}, "notes": ["A learned potential took the relaxation's first steps, and DFT finished it. No distortion of lower symmetry was looked for, except any that an order of spins or orbitals brings, so the crystal may be unstable against one.", "The hull is built from a list of measured and predicted phases of these elements, in the same method. Most of those were relaxed by a learned potential and then loosely by DFT, which in a few left the potential's cell as it was.", "A label such as Br1 counts that element's sites, in the structure's order.", "Our list of phases has no other structure of this formula, so none was compared.", "r²SCAN can make the volume of a compound of divalent Eu 5% too small."], "caution": "Some of these results are doubtful; see the notes after them.", "values": {"formation_energy_eV_per_atom": -2.026, "energy_above_hull_meV_per_atom": 17, "cohesive_energy_eV_per_atom": 4.1, "band_gap_eV": 0.0, "states_at_fermi_level_per_eV_per_atom": 0.05, "unenhanced_sommerfeld_coefficient_mJ_per_K2_per_mol_of_atoms": 0.12, "density_g_per_cm3": 4.99, "volume_Å3_per_atom": 31.28, "magnetic_order": "ferromagnetic", "kind_of_order_is_decided_in_this_method": false, "net_moment_μB_per_formula_unit": 14.0, "dimensions_of_bonding": 3, "is_polar": false, "nearest_neighbours_Å": {"Ca–As": 3.0, "Eu–Br": 3.0}, "neighbours": {"Ca": "2 As at 3.00 Å and 4 Br at 3.02 Å [CaAs₂Br₄ octahedron]", "Eu": "4 Br (2 at 3.00 and 2 at 3.02 Å) and 2 As at 3.02 Å [EuBr₄As₂ octahedron]", "As": "2 Ca at 3.00 Å and 4 Eu at 3.02 Å", "Br1": "4 Eu at 3.02 Å", "Br2": "2 Eu at 3.00 Å and 2 Ca at 3.02 Å"}, "lowest_mixture_of_other_formulas": [{"formula": "Eu3AsBr3", "space_group": "I4_132", "share_of_atoms": 0.667, "formation_energy_eV_per_atom": -2.04, "structure_is_by_analogy": true}, {"formula": "Ca3AsBr3", "space_group": "I4_132", "share_of_atoms": 0.333, "formation_energy_eV_per_atom": -2.05, "structure_is_by_analogy": true}], "energy_above_that_mixture_meV_per_atom": 17}, "structure": {"cell": {"a": 6.041, "c": 6.001}, "sites": [["Ca", "1a", 0, 0, 0], ["Eu", "2e", 0, 0.5, 0.5], ["As", "1b", 0, 0, 0.5], ["Br", "1d", 0.5, 0.5, 0.5], ["Br", "2f", 0, 0.5, 0]], "relaxed_in": "r²SCAN+rVV10", "before_relaxation": {"source": "a calculated one from the Open Quantum Materials Database", "space_group": "P4/mmm", "cell": {"a": 6.064, "c": 5.979}, "sites": [["Ca", "1a", 0, 0, 0], ["Eu", "2e", 0, 0.5, 0.5], ["As", "1b", 0, 0, 0.5], ["Br", "1d", 0.5, 0.5, 0.5], ["Br", "2f", 0, 0.5, 0]]}}, "notes_on_the_results": {"notes": ["The states at the Fermi level are averaged over about 0.1 eV. Its bands overlap so little that this average may be what gives it most of them, so they and the Sommerfeld coefficient are only rough.", "Through its 2 As and 4 Br, Ca shares edges with 8 Eu, and corners with 6 Ca (Ca–As/Br–Ca 180°). Through its 2 As and 4 Br, Eu shares edges with 4 Ca and 4 Eu, and corners with 6 Eu (Eu–Br/As–Eu 180°).", "The formation energy is relative to fcc Ca, distorted bcc Eu (antiferromagnetic in r²SCAN+rVV10), grey As and solid Br₂.", "The magnetic order is undecided, since the lowest states are too close to rank with confidence.", "It has no gap, as the valence and conduction bands overlap, by at least 0.09 eV. r²SCAN puts europium's filled 4f states too high, which often closes a gap, and then makes its magnetic order unreliable. In that functional the crystal's electrons nearly fill whole bands, so the real one may well be a semiconductor.", "r²SCAN+rVV10 can choose the wrong magnetic order in a metal."], "on_the_method": {"known_error": "On compounds with a large volume per atom in our tests, it missed measured formation enthalpies by 0.06 eV per atom and volumes by 1.7% on average. Its competing phases and elements may have used any of our builds. Put on one zero, their energies agreed within 0.13 meV per atom in nine of ten, but about one magnetic run in fifty ended in another state."}}, "run_times": {"relaxation_and_ground_state": ["The learned potential PET-OMat, first guess at the structure, which DFT may not use (7 atoms): 10 s on 4 vCPUs (AMD EPYC).", "r²SCAN+rVV10 single point, 5 runs (7 atoms, spin-polarised): from 13 s (48 k-points) to 26 s (250 k-points, light settings) on 4 vCPUs (Intel Xeon), summing to 1.9 min.", "r²SCAN+rVV10 single point, 9 runs (spin-polarised): from 9 s (14 atoms, 196 k-points) to 42 s (14 atoms, 128 k-points, light settings) on 16 vCPUs, summing to 2.9 min.", "r²SCAN+rVV10 relaxation (7 atoms, 180 k-points, spin-polarised, 4 steps): 18 s on 16 vCPUs (Intel Xeon).", "r²SCAN+rVV10 single point with band energies, 5 runs (7 atoms, 392 k-points, spin-polarised): from 19 s (bands at 23 k-points) to 40 s (bands at 113 k-points) on 16 vCPUs (Intel Xeon), summing to 2.4 min.", "Together these used 97 vCPU-minutes."]}}